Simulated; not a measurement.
{"formula": "ZnInGaO4", "space_group": "R3m", "property": "point defect", "of": {"defect": "Ti on Ga's site"}, "method": {"name": "HSE06 supercell at one k-point, with the atoms relaxed from where r²SCAN left them after a search in PBEsol, and corrected for its size, with r²SCAN's changes of energy in a larger supercell of 175 atoms", "program": "VASP 6.6.1, with our DFT code for the band gap and the permittivities, and pydefect 0.10.1 for the correction", "known_error": "Twelve levels of V to Ni in five semiconductors, none an oxide or halide, lay 0.2 eV too near the valence band on average and up to 0.75; those tests had no larger supercell and no relaxation in the hybrid. This method failed a later check on 3d metals on a host atom's site, though it would have passed without the cases in Ge. It missed 10 of 29 measured levels, and we allowed at most a fifth. With each missed one put at a band edge, it was off by 22% of the gap on average, and a guess of mid-gap by 22%. That leaves out 16 more, which it hadn't settled or hadn't been run for. Of the 14 in hosts other than Ge it missed 1, and was off by 9%, against that guess's 22%."}, "notes": ["Charges from +1 to −1 were calculated, in a supercell of 63 atoms whose images lie 9.9 Å apart. There, at one mean-value k-point, away from Γ, VASP relaxed eleven defect structures with PBEsol, and then, with r²SCAN, the best at each charge that the defect held. A relaxation stops, often at its first step in the second functional, once it is predicted to gain under 4 meV more in the first or 8 meV in the second, and that gain is counted. One that runs out of steps may have up to 50 meV left. The size correction (after Kumagai and Oba) uses a static permittivity of 9.4 to 13.0 by axis.", "Only the nearest neighbours are listed, so longer bonds may be left out.", "The remaining notes are on the crystal's structure and ground state.", "The gap of an oxide of Zn, Cd, In or tetravalent Sn in r²SCAN is often half the real one."], "caution": "Some of these results are doubtful; see the notes after them.", "structure": {"cell": {"a": 3.311, "c": 25.764}, "sites": [["Zn", "3a", 0, 0, 0], ["In", "3a", 0, 0, 0.2157], ["Ga", "3a", 0, 0, 0.4316], ["O", "3a", 0, 0, 0.0977], ["O", "3a", 0, 0, 0.3553], ["O", "3a", 0, 0, 0.5074], ["O", "3a", 0, 0, 0.9235]], "relaxed_in": "r²SCAN", "starting_structure": "a calculated one from the Materials Project"}, "values": {"host_band_gap_eV": 3.03, "stable_charges": [1, 0], "further_charges_may_be_stable": true, "transition_levels": [{"charges": "+1/0", "above_valence_band_eV": 3.0, "below_conduction_band_eV": 0.03, "kind": "shallow donor"}]}, "ground_state": {"method": "r²SCAN", "program": "our DFT code", "energy_above_hull_meV_per_atom": 22, "magnetic_order": "none"}, "notes_on_the_results": {"notes": ["VASP then relaxed the perfect cell and two of the defect's structures in HSE06, on the same lattice. The perfect cell's atoms moved by up to 0.02 Å, which gained 0.02 eV, and the defect's structures were given the same moves beforehand. The valence-band top is the perfect cell's highest level, moved by r²SCAN's step from its k-point to the true top. The gap of 3.03 eV is HSE06's by our DFT code on r²SCAN's structure, plus the 0.02 eV by which relaxing widened it at the cell's k-point.", "With r²SCAN, VASP also relaxed the states that are stable or nearly so in a larger supercell, of 175 atoms whose images lie 12.8 Å apart, and corrected them likewise. That changed their energies by 0.00 eV at +1. HSE06 wasn't run in that cell, and its energies at those charges are given the same changes.", "As the Fermi level rises through the gap, the defect's charge goes from +1 to 0. (+1/0) is shallow: no deeper state of its electron was found, and a hydrogen-like model with a calculated band mass of 0.23 free-electron masses binds it by roughly 0.029 eV. No negative state was found to be stable in the gap.", "Counting from the valence-band top, the study from r²SCAN's energies, in HSE06's gap of 3.01 eV on r²SCAN's structure, has (+1/0) shallow, about 0.029 eV from the conduction-band bottom by a hydrogen-like model.", "At a charge of +1, it has 5 O at 1.86 to 1.96 Å, where Ga had 5 O at 1.91 to 1.97 Å.", "In HSE06 some of the charge is in a band at a charge of 0, so that state is left out.", "The defect's own relaxation in HSE06 gained 0.02 eV at +1.", "Where Ti has a partly filled d or f shell, its levels are less sure, since its starting structures and spins come from semilocal functionals, and a hybrid too can misplace such a shell. At a charge of −1 the extra electrons spread widely from each of the search's usual starting structures that settled in PBEsol, whose conduction band lies too low. So four distorted starting structures were relaxed again at a k-point where that band lies 1.12 eV higher. None gave a settled structure with those electrons localised in the gap. A DX centre isn't ruled out.", "These further numbers aren't settled. A state at a charge of 0 isn't counted, since some of the charge is in a band. If it is counted, then by HSE06's own states, at +1 and 0, (+1/0) lies 0.63 eV inside the conduction band. The energy of so spread an electron depends on the cell. At its one k-point, the perfect crystal's lowest empty level lies 0.98 eV above the conduction-band bottom, and the electron gains up to 0.18 eV by exchange with itself.", "A shallow level's depth isn't the hybrid's own, since the model takes its mass and permittivity from the study in r²SCAN. HSE06 often makes so wide a gap too narrow, by a few tenths of an eV or, in the widest, by over 2 eV, so levels may lie further from one edge or both than is given, and one just inside the true gap may be missed.", "The functionals r²SCAN and HSE06 agree that this defect can turn positive (a donor level), and that it is stable at a charge of +1 and 0. A level counts here however deep it is, and needn't dope the crystal. Further charges may be stable in each. The one level that can be compared is (+1/0): r²SCAN and HSE06 make it shallow by the same hydrogen-like model, and differ by under 1% of the gap. These results aren't independent: the hybrid starts from r²SCAN's structures and spins and tries no other charge, and r²SCAN takes HSE06's band edges. The defect wasn't calculated in DD-RSH-CAM.", "Across a series of dopants on Ga's site in this crystal, r²SCAN and HSE06 agree on the trend of the levels that both give as values. Among 9 dopants, 36 pairs of those levels have the same charges and lie at least 5% of the gap apart in some functional, and both put 36 of these pairs in the same order. That leaves out any level that one of them doesn't settle, on which they may agree less. On whether a dopant can turn positive, negative, both or neither anywhere in the gap, they agree for 14 of the 14 whose stable charges both give. DD-RSH-CAM has too few of those levels to be compared."]}, "run_times": {"this_property": ["Our DFT code, r²SCAN single point (7 atoms, 121 k-points): 4 s on 4 vCPUs (AMD EPYC).", "Our DFT code, HSE06 single point with band energies (7 atoms, 121 k-points, bands at 3 k-points): 31 s on 16 vCPUs (AMD EPYC).", "Our DFT code, r²SCAN single point with band energies (7 atoms, 432 k-points, bands at 4 k-points): 5 s on 4 vCPUs (AMD EPYC).", "Our DFT code, r²SCAN DFPT Γ-point phonons, permittivity and Born charges with their ground state (7 atoms, 256 k-points, further k-points of its own for the field's response): 15 s on 16 vCPUs (AMD EPYC).", "pydefect, finite-size charge corrections, 15 runs: 1 to 3 s each on 4 vCPUs (AMD EPYC), summing to 34 s.", "Its runs, timed or not, include those on the perfect crystal, and the semilocal search for the defect's structures."]}}